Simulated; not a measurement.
{"material": "amorphous Dy₀.₈Mg₀.₂O₁.₄ on InP", "family": "amorphous insulators on silicon, germanium and other cubic channels", "design": {"channel": "InP", "host": "Dy", "guest": "Mg", "share": 0.2, "nitrogen": 0}, "what": "one periodic stack of amorphous Dy₀.₈Mg₀.₂O₁.₄ and InP(001), with two interfaces", "formula": "Dy48In48Mg12O96P40", "method": "A stack is periodic, with two abrupt interfaces on InP(001), and has no native oxide, interlayer, hydrogen or fixed charge. Both of the channel's faces end in In. The insulator has just enough extra anions to take the electrons of the faces' cut bonds. The insulator was melted and quenched between the faces by the learned potential PET-MAD, with every mass set to 25 u, under restraints that keep the channel whole, its back bonds free of anions, the anions apart and the film unpolarised. Then r²SCAN relaxed it for up to about eight steps at one k-point, with the channel's inner planes held, and lined up the two sides by the potentials at their atoms. The insulator's edges are medians over 6 cells of the glass alone, which PET-MAD quenched and r²SCAN relaxed. They are from PBE0 with 1/ε∞ of exact exchange, in one snapshot of PET-MAD's zero-point and 300 K vibrations. The channel's edges are HSE06's at r²SCAN's lattice, with the valence edge raised as spin–orbit coupling raises r²SCAN's. The code is our DFT code, but for the channel's lattice and spin–orbit shift and the glass's ε∞, which are VASP's.", "check_against_measurements": {"summary": "This method failed its check, against internal photoemission from one group on 12 channels and photoemission from seven groups on silicon. Between channels, a change in the insulator's conduction edge over the channel's valence edge was 0.68 eV off (root mean square), where 0.5 was allowed and predicting no change gives 0.70. A change of insulator was 0.69 eV off for electrons, against 0.64, and 0.87 for holes, against 0.92. Without silica, both were about twice as far off as predicting no change. Against internal photoemission, the conduction edges of insulators other than silica lay 0.5 eV too low on silicon, on average, and 0.5 eV too high on germanium. Barriers for holes were 0.7 eV too high on average, and Al₂O₃'s and HfO₂'s on silicon 0.9 to 2.3 eV too high. Nine of the alloy channels weren't compared, SiGe among them. The channel's gap, which the barrier for electrons subtracts, is unchecked, as are the density, the permittivity and the bonds.", "properties": {}}, "known_limit": "Where our DFT code holds a lanthanide's 4f shell in the core, it uses pslibrary's PAW files with an added f projector. That projector was set by agreement with VASP, so a repeat in VASP isn't wholly independent.", "caveats": ["The potential feels no long-range field, and it sets where the ions near the interface end up, and so the interface's dipole. Melting eight pairs again in r²SCAN moved their mean barriers by up to 0.7 eV, and the standard errors leave that out.", "A stack has a gap if r²SCAN gives it over 0.3 eV at its one k-point. The others are averaged in, and the mean is unsound if they are the majority.", "The learned potential treated Dy as Y. DFT has Dy with its 4f shell in the core, so the edges leave out any 4f levels.", "By our own rule, a cell is partly crystallised if its cations' strongest Bragg peak is over half a perfect crystal's. Glassy ones have 0.15 to 0.4 of it, and some lie between.", "The hybrid's gaps of these glasses can miss those of real films by about 2 eV either way. Silica's is 9.9 eV against a measured 8.9 (Afanas'ev and Stesmans, 2000)."], "this_stack": {"electron_barrier_ev": 2.202, "hole_barrier_ev": 1.89, "r2scan_gap_at_one_k_point_ev": 1.701}, "mean_of_all_stacks": {"electron_barrier_ev": 2.198, "hole_barrier_ev": 1.894, "percent_with_a_gap": 100.0}, "partly_crystallised": false, "strongest_bragg_peak_of_the_cations": 0.429, "mean_atom_of_the_channel_faces": {"bonds_to_insulator_anions": 2.375, "bonds_to_insulator_cations": 0.188, "bonds_along_the_face": 0.0, "share_with_under_four_bonds": 0.0}, "largest_force_left_ev_angstrom": 0.085, "quench_ps": 13.8, "structure_from_learned_potential": {"lattice_angstrom": [[11.81, 0.0, 0.0], [0.0, 11.81, 0.0], [0.0, 0.0, 32.771]], "sites_fractional": [["In", 0.0064, 0.0051, 0.445], ["In", 0.2992, 0.2795, 0.4463], ["In", 0.0185, 0.5377, 0.4544], ["In", 0.2622, 0.7392, 0.459], ["In", 0.511, 0.9535, 0.4718], ["In", 0.728, 0.2172, 0.4456], ["In", 0.5135, 0.4935, 0.4524], ["In", 0.7798, 0.7958, 0.4516], ["P", 0.1391, 0.3941, 0.4093], ["P", 0.3944, 0.1144, 0.4106], ["P", 0.1378, 0.8704, 0.4071], ["P", 0.3852, 0.6235, 0.4086], ["P", 0.6316, 0.3726, 0.4044], ["P", 0.8846, 0.1337, 0.4029], ["P", 0.6224, 0.876, 0.4089], ["P", 0.8792, 0.638, 0.4077], ["In", 0.0142, 0.2659, 0.3612], ["In", 0.2574, 0.0069, 0.3629], ["In", 0.0071, 0.7556, 0.3604], ["In", 0.2573, 0.5081, 0.3601], ["In", 0.4984, 0.2461, 0.361], ["In", 0.7494, 0.0012, 0.3609], ["In", 0.5024, 0.7508, 0.3614], ["In", 0.7571, 0.5059, 0.3613], ["P", 0.125, 0.125, 0.3153], ["P", 0.375, 0.375, 0.3153], ["P", 0.125, 0.625, 0.3153], ["P", 0.375, 0.875, 0.3153], ["P", 0.625, 0.125, 0.3153], ["P", 0.875, 0.375, 0.3153], ["P", 0.625, 0.625, 0.3153], ["P", 0.875, 0.875, 0.3153], ["In", 0.0, 0.0, 0.2703], ["In", 0.25, 0.25, 0.2703], ["In", 0.0, 0.5, 0.2703], ["In", 0.25, 0.75, 0.2703], ["In", 0.5, 0.0, 0.2703], ["In", 0.75, 0.25, 0.2703], ["In", 0.5, 0.5, 0.2703], ["In", 0.75, 0.75, 0.2703], ["P", 0.125, 0.375, 0.2252], ["P", 0.375, 0.125, 0.2252], ["P", 0.125, 0.875, 0.2252], ["P", 0.375, 0.625, 0.2252], ["P", 0.625, 0.375, 0.2252], ["P", 0.875, 0.125, 0.2252], ["P", 0.625, 0.875, 0.2252], ["P", 0.875, 0.625, 0.2252], ["In", 0.0, 0.25, 0.1802], ["In", 0.25, 0.0, 0.1802], ["In", 0.0, 0.75, 0.1802], ["In", 0.25, 0.5, 0.1802], ["In", 0.5, 0.25, 0.1802], ["In", 0.75, 0.0, 0.1802], ["In", 0.5, 0.75, 0.1802], ["In", 0.75, 0.5, 0.1802], ["P", 0.125, 0.125, 0.1351], ["P", 0.375, 0.375, 0.1351], ["P", 0.125, 0.625, 0.1351], ["P", 0.375, 0.875, 0.1351], ["P", 0.625, 0.125, 0.1351], ["P", 0.875, 0.375, 0.1351], ["P", 0.625, 0.625, 0.1351], ["P", 0.875, 0.875, 0.1351], ["In", 0.0008, 0.9975, 0.0889], ["In", 0.2569, 0.2408, 0.0911], ["In", 0.0005, 0.502, 0.088], ["In", 0.2513, 0.7483, 0.0869], ["In", 0.4997, 0.9989, 0.0904], ["In", 0.7502, 0.2528, 0.09], ["In", 0.5025, 0.5018, 0.0921], ["In", 0.7544, 0.7477, 0.0878], ["P", 0.1405, 0.3726, 0.047], ["P", 0.373, 0.1147, 0.0429], ["P", 0.1211, 0.8724, 0.0419], ["P", 0.3962, 0.6273, 0.0418], ["P", 0.629, 0.3881, 0.0465], ["P", 0.8709, 0.1245, 0.0451], ["P", 0.6324, 0.8856, 0.0435], ["P", 0.8757, 0.6239, 0.0381], ["In", 0.0087, 0.2473, 0.0071], ["In", 0.2428, 0.9942, 0.9929], ["In", 0.9835, 0.7702, 0.9904], ["In", 0.2975, 0.4666, 0.0041], ["In", 0.5101, 0.2466, 0.0077], ["In", 0.7318, 0.0267, 0.9942], ["In", 0.5004, 0.7806, 0.9975], ["In", 0.7267, 0.5178, 0.992], ["Dy", 0.2474, 0.0399, 0.5172], ["O", 0.7021, 0.0451, 0.7358], ["Dy", 0.5216, 0.896, 0.8161], ["Dy", 0.2269, 0.9749, 0.8678], ["O", 0.3014, 0.4921, 0.7298], ["Dy", 0.7448, 0.8165, 0.9276], ["O", 0.987, 0.7388, 0.5794], ["O", 0.4912, 0.6442, 0.5787], ["O", 0.1041, 0.6722, 0.4881], ["Dy", 0.5254, 0.179, 0.7406], ["O", 0.1074, 0.1261, 0.9749], ["Dy", 0.7655, 0.3203, 0.7253], ["Dy", 0.5255, 0.6595, 0.8928], ["O", 0.1299, 0.8355, 0.8323], ["Dy", 0.9689, 0.2671, 0.8779], ["O", 0.6834, 0.6407, 0.948], ["O", 0.7868, 0.194, 0.6685], ["O", 0.0771, 0.7868, 0.7336], ["O", 0.195, 0.895, 0.5648], ["O", 0.7874, 0.5663, 0.5753], ["O", 0.4318, 0.3554, 0.4849], ["O", 0.9275, 0.9856, 0.7909], ["O", 0.814, 0.7312, 0.7733], ["Dy", 0.4461, 0.4639, 0.6852], ["O", 0.0673, 1.0, 0.5039], ["Dy", 0.2246, 0.6578, 0.7127], ["O", 0.4992, 0.1053, 0.6272], ["O", 0.8742, 0.6558, 0.6518], ["Dy", 0.7839, 0.5623, 0.8937], ["O", 0.507, 0.3215, 0.5755], ["Dy", 0.9348, 0.2851, 0.6332], ["O", 0.8134, 0.7345, 0.5086], ["Mg", 0.186, 0.5819, 0.5319], ["O", 0.7639, 0.4727, 0.7841], ["O", 0.2898, 0.8687, 0.7034], ["Dy", 0.9825, 0.0117, 0.9322], ["Mg", 0.1288, 0.9049, 0.6947], ["O", 0.0999, 0.3421, 0.6612], ["Dy", 0.5037, 0.3837, 0.9104], ["Mg", 0.034, 0.4602, 0.6972], ["Dy", 0.3581, 0.2097, 0.5988], ["O", 0.626, 0.0946, 0.4778], ["O", 0.5925, 0.7891, 0.763], ["Mg", 0.7734, 0.1052, 0.7883], ["O", 0.3416, 0.8851, 0.4884], ["Mg", 0.4457, 0.7892, 0.7284], ["Dy", 0.4314, 0.4894, 0.5464], ["O", 0.0952, 0.1102, 0.8889], ["Dy", 0.7036, 0.3445, 0.8314], ["Dy", 0.9482, 0.4937, 0.8057], ["Dy", 0.8289, 0.858, 0.8244], ["O", 0.116, 0.0275, 0.737], ["Dy", 0.2543, 0.7091, 0.9416], ["O", 0.7506, 0.2719, 0.5065], ["O", 0.0459, 0.3298, 0.8204], ["O", 0.668, 0.2451, 0.7777], ["Mg", 0.2471, 0.4693, 0.8823], ["Mg", 0.0623, 0.8948, 0.7788], ["Mg", 0.7782, 0.28, 0.9563], ["O", 0.3887, 0.338, 0.9697], ["O", 0.5818, 0.5428, 0.5075], ["O", 0.8582, 0.4132, 0.8676], ["O", 0.9181, 0.3675, 0.971], ["O", 0.2268, 0.648, 0.5857], ["Dy", 0.6629, 0.6444, 0.7988], ["Dy", 0.3928, 0.9803, 0.6615], ["Dy", 0.0489, 0.1675, 0.7849], ["O", 0.062, 0.8785, 0.6423], ["Dy", 0.5665, 0.9691, 0.5787], ["Dy", 0.2965, 0.7083, 0.829], ["O", 0.1212, 0.3656, 0.9128], ["O", 0.0119, 0.5503, 0.7465], ["O", 0.8952, 0.8878, 0.8873], ["O", 0.3432, 0.3037, 0.8816], ["Dy", 0.8644, 0.8318, 0.6237], ["O", 0.5375, 0.8705, 0.6862], ["O", 0.3331, 0.632, 0.5088], ["O", 0.1935, 0.2022, 0.4867], ["O", 0.0993, 0.8373, 0.9392], ["Dy", 0.7543, 0.5138, 0.6403], ["O", 0.4874, 0.7023, 0.8313], ["Dy", 0.4206, 0.1738, 0.8371], ["O", 0.704, 0.7283, 0.8637], ["O", 0.8681, 0.8991, 0.9741], ["Mg", 0.9443, 0.596, 0.5981], ["O", 0.9152, 0.6367, 0.8465], ["O", 0.1475, 0.6078, 0.8987], ["Mg", 0.1346, 0.7741, 0.6037], ["Dy", 0.9793, 0.8342, 0.5235], ["Dy", 0.919, 0.7032, 0.7188], ["O", 0.2389, 0.4278, 0.5524], ["O", 0.5848, 0.3174, 0.693], ["O", 0.6824, 0.4101, 0.9421], ["O", 0.8928, 0.1981, 0.7493], ["O", 0.9907, 0.4348, 0.504], ["O", 0.4292, 0.8669, 0.6073], ["Dy", 0.0269, 0.7399, 0.8825], ["O", 0.7671, 0.3515, 0.6056], ["O", 0.2492, 0.0833, 0.6389], ["Dy", 0.6399, 0.2312, 0.6281], ["Dy", 0.6627, 0.6879, 0.5445], ["O", 0.8305, 0.8739, 0.6902], ["Mg", 0.4201, 0.9202, 0.9207], ["O", 0.3892, 0.5451, 0.9135], ["Dy", 0.229, 0.2169, 0.9273], ["O", 0.4703, 0.0506, 0.7852], ["Dy", 0.3607, 0.7769, 0.5528], ["O", 0.8728, 0.4195, 0.6828], ["O", 0.8229, 0.1907, 0.8409], ["O", 0.004, 0.4435, 0.5917], ["Dy", 0.7074, 0.099, 0.8846], ["Dy", 0.835, 0.0943, 0.5349], ["O", 0.9239, 0.6528, 0.9356], ["Dy", 0.2624, 0.3875, 0.7805], ["O", 0.2551, 0.5279, 0.8254], ["O", 0.3427, 0.3786, 0.6384], ["O", 0.5936, 0.5596, 0.6612], ["O", 0.3478, 0.8512, 0.9763], ["O", 0.3538, 0.8304, 0.7816], ["O", 0.9453, 0.2253, 0.562], ["O", 0.6799, 0.8129, 0.6018], ["O", 0.4296, 0.997, 0.8659], ["O", 0.0126, 0.1208, 0.6573], ["O", 0.3212, 0.7998, 0.8878], ["Dy", 0.1753, 0.1884, 0.6887], ["Dy", 0.0405, 0.5032, 0.9467], ["O", 0.2986, 0.0415, 0.9321], ["O", 0.174, 0.578, 0.981], ["Dy", 0.3014, 0.0032, 0.7593], ["O", 0.8603, 0.1566, 0.925], ["O", 0.2366, 0.0885, 0.8159], ["O", 0.6528, 0.1834, 0.9781], ["O", 0.5529, 0.8541, 0.525], ["O", 0.1536, 0.2706, 0.747], ["O", 0.6152, 0.4992, 0.8649], ["O", 0.9137, 0.9631, 0.5735], ["O", 0.6814, 0.117, 0.5705], ["O", 0.4028, 0.6611, 0.6898], ["O", 0.5821, 0.2392, 0.8723], ["Dy", 0.1859, 0.4724, 0.6194], ["Dy", 0.0904, 0.0325, 0.6023], ["Dy", 0.1084, 0.3016, 0.5332], ["O", 0.1212, 0.5879, 0.6672], ["Mg", 0.6747, 0.8871, 0.7204], ["Dy", 0.5571, 0.2231, 0.5218], ["O", 0.3632, 0.1152, 0.7112], ["O", 0.6928, 0.9811, 0.8313], ["O", 0.1948, 0.164, 0.5675], ["O", 0.8644, 0.9396, 0.4782], ["Dy", 0.8426, 0.4007, 0.5455], ["O", 0.5381, 0.8047, 0.9348], ["Dy", 0.5277, 0.7271, 0.6403], ["O", 0.4305, 0.0939, 0.5414], ["O", 0.4167, 0.2859, 0.7838], ["O", 0.6793, 0.983, 0.9345], ["Dy", 0.8712, 0.0601, 0.7033]]}, "structure_after_r2scan": {"lattice_angstrom": [[11.81, 0.0, 0.0], [0.0, 11.81, 0.0], [0.0, 0.0, 32.771]], "sites_fractional": [["In", 0.9981, 0.0003, 0.4462], ["In", 0.2887, 0.2717, 0.4465], ["In", 0.0062, 0.5335, 0.4545], ["In", 0.249, 0.7281, 0.459], ["In", 0.4967, 0.9565, 0.4761], ["In", 0.7229, 0.214, 0.446], ["In", 0.5029, 0.4853, 0.4525], ["In", 0.7649, 0.793, 0.4521], ["P", 0.1337, 0.3932, 0.4098], ["P", 0.39, 0.112, 0.4105], ["P", 0.1319, 0.8673, 0.4079], ["P", 0.3807, 0.6212, 0.4087], ["P", 0.6271, 0.3694, 0.4047], ["P", 0.8812, 0.1325, 0.4035], ["P", 0.6108, 0.8801, 0.4102], ["P", 0.8699, 0.6365, 0.4078], ["In", 0.0117, 0.2634, 0.3618], ["In", 0.2536, 0.0028, 0.3634], ["In", 0.0027, 0.7518, 0.3611], ["In", 0.2547, 0.5055, 0.3605], ["In", 0.4954, 0.2432, 0.3612], ["In", 0.7459, 0.998, 0.3622], ["In", 0.5008, 0.7496, 0.3621], ["In", 0.753, 0.5023, 0.3615], ["P", 0.125, 0.125, 0.3153], ["P", 0.375, 0.375, 0.3153], ["P", 0.125, 0.625, 0.3153], ["P", 0.375, 0.875, 0.3153], ["P", 0.625, 0.125, 0.3153], ["P", 0.875, 0.375, 0.3153], ["P", 0.625, 0.625, 0.3153], ["P", 0.875, 0.875, 0.3153], ["In", 0.0, 0.0, 0.2703], ["In", 0.25, 0.25, 0.2703], ["In", 0.0, 0.5, 0.2703], ["In", 0.25, 0.75, 0.2703], ["In", 0.5, 0.0, 0.2703], ["In", 0.75, 0.25, 0.2703], ["In", 0.5, 0.5, 0.2703], ["In", 0.75, 0.75, 0.2703], ["P", 0.125, 0.375, 0.2252], ["P", 0.375, 0.125, 0.2252], ["P", 0.125, 0.875, 0.2252], ["P", 0.375, 0.625, 0.2252], ["P", 0.625, 0.375, 0.2252], ["P", 0.875, 0.125, 0.2252], ["P", 0.625, 0.875, 0.2252], ["P", 0.875, 0.625, 0.2252], ["In", 0.0, 0.25, 0.1802], ["In", 0.25, 0.0, 0.1802], ["In", 0.0, 0.75, 0.1802], ["In", 0.25, 0.5, 0.1802], ["In", 0.5, 0.25, 0.1802], ["In", 0.75, 0.0, 0.1802], ["In", 0.5, 0.75, 0.1802], ["In", 0.75, 0.5, 0.1802], ["P", 0.125, 0.125, 0.1351], ["P", 0.375, 0.375, 0.1351], ["P", 0.125, 0.625, 0.1351], ["P", 0.375, 0.875, 0.1351], ["P", 0.625, 0.125, 0.1351], ["P", 0.875, 0.375, 0.1351], ["P", 0.625, 0.625, 0.1351], ["P", 0.875, 0.875, 0.1351], ["In", 0.998, 0.9993, 0.0886], ["In", 0.2546, 0.2419, 0.0907], ["In", 0.9988, 0.5028, 0.0874], ["In", 0.248, 0.7494, 0.0865], ["In", 0.4976, 0.9994, 0.0897], ["In", 0.7483, 0.2534, 0.09], ["In", 0.4997, 0.5039, 0.0916], ["In", 0.7521, 0.7481, 0.0873], ["P", 0.1339, 0.3691, 0.0461], ["P", 0.3657, 0.112, 0.0421], ["P", 0.1131, 0.8701, 0.0413], ["P", 0.3877, 0.6246, 0.0411], ["P", 0.6237, 0.3856, 0.0463], ["P", 0.8618, 0.1206, 0.0445], ["P", 0.624, 0.8808, 0.0424], ["P", 0.8679, 0.6198, 0.0371], ["In", 0.9977, 0.2453, 0.0065], ["In", 0.2321, 0.9919, 0.9923], ["In", 0.9702, 0.7683, 0.9905], ["In", 0.2885, 0.4643, 0.0026], ["In", 0.5011, 0.2467, 0.0077], ["In", 0.7187, 0.0233, 0.9933], ["In", 0.4892, 0.7761, 0.996], ["In", 0.7153, 0.5135, 0.9907], ["Dy", 0.2328, 0.0252, 0.5169], ["O", 0.6814, 0.0411, 0.7347], ["Dy", 0.5026, 0.8896, 0.8155], ["Dy", 0.2097, 0.9691, 0.8668], ["O", 0.2804, 0.4845, 0.7294], ["Dy", 0.7294, 0.8112, 0.9274], ["O", 0.9658, 0.7318, 0.58], ["O", 0.4706, 0.6348, 0.5781], ["O", 0.0883, 0.668, 0.4883], ["Dy", 0.5064, 0.1707, 0.7395], ["O", 0.0906, 0.1223, 0.9731], ["Dy", 0.7445, 0.3099, 0.7237], ["Dy", 0.5075, 0.6549, 0.8923], ["O", 0.1122, 0.8305, 0.8317], ["Dy", 0.9509, 0.2648, 0.8771], ["O", 0.6653, 0.6371, 0.9482], ["O", 0.7667, 0.1853, 0.6679], ["O", 0.0555, 0.7796, 0.7331], ["O", 0.1766, 0.8862, 0.5649], ["O", 0.7696, 0.5581, 0.5755], ["O", 0.4207, 0.3472, 0.4849], ["O", 0.9077, 0.9792, 0.7898], ["O", 0.7954, 0.7245, 0.7739], ["Dy", 0.4256, 0.4572, 0.6854], ["O", 0.0505, 0.9963, 0.5062], ["Dy", 0.2032, 0.6507, 0.7127], ["O", 0.4747, 0.0974, 0.6234], ["O", 0.8506, 0.6488, 0.6523], ["Dy", 0.7661, 0.5573, 0.8933], ["O", 0.486, 0.308, 0.5747], ["Dy", 0.9144, 0.2765, 0.6328], ["O", 0.7975, 0.7283, 0.5087], ["Mg", 0.1652, 0.5674, 0.531], ["O", 0.745, 0.4676, 0.7833], ["O", 0.2687, 0.861, 0.7023], ["Dy", 0.9654, 0.0087, 0.9315], ["Mg", 0.1078, 0.8967, 0.6941], ["O", 0.0804, 0.3343, 0.661], ["Dy", 0.487, 0.3786, 0.9096], ["Mg", 0.012, 0.4547, 0.696], ["Dy", 0.3356, 0.2124, 0.6017], ["O", 0.6318, 0.0876, 0.4787], ["O", 0.5737, 0.783, 0.7626], ["Mg", 0.7532, 0.1002, 0.7877], ["O", 0.3246, 0.8692, 0.4902], ["Mg", 0.4257, 0.7821, 0.7278], ["Dy", 0.4143, 0.479, 0.5454], ["O", 0.079, 0.1064, 0.8874], ["Dy", 0.686, 0.3393, 0.8307], ["Dy", 0.9266, 0.4892, 0.8046], ["Dy", 0.809, 0.8537, 0.824], ["O", 0.0952, 0.0212, 0.7361], ["Dy", 0.235, 0.7092, 0.9416], ["O", 0.7398, 0.2692, 0.5071], ["O", 0.0239, 0.3251, 0.819], ["O", 0.648, 0.2397, 0.777], ["Mg", 0.2306, 0.4646, 0.8812], ["Mg", 0.0429, 0.8884, 0.7782], ["Mg", 0.7647, 0.2764, 0.9557], ["O", 0.3825, 0.3371, 0.9688], ["O", 0.5668, 0.5333, 0.5082], ["O", 0.8396, 0.4087, 0.8663], ["O", 0.9051, 0.3634, 0.97], ["O", 0.2044, 0.6388, 0.5843], ["Dy", 0.6444, 0.6386, 0.7998], ["Dy", 0.3702, 0.9722, 0.6595], ["Dy", 0.0282, 0.1609, 0.7853], ["O", 0.0417, 0.8738, 0.6414], ["Dy", 0.5499, 0.957, 0.5774], ["Dy", 0.2782, 0.7019, 0.829], ["O", 0.1033, 0.3611, 0.9111], ["O", 0.9918, 0.5444, 0.7453], ["O", 0.8783, 0.8831, 0.8865], ["O", 0.3267, 0.2966, 0.8805], ["Dy", 0.8437, 0.8255, 0.6236], ["O", 0.5158, 0.8639, 0.6851], ["O", 0.3142, 0.6146, 0.5084], ["O", 0.18, 0.1875, 0.4843], ["O", 0.0827, 0.83, 0.9387], ["Dy", 0.733, 0.5042, 0.6395], ["O", 0.468, 0.6957, 0.8307], ["Dy", 0.403, 0.168, 0.8359], ["O", 0.6852, 0.7244, 0.8631], ["O", 0.855, 0.8957, 0.973], ["Mg", 0.9246, 0.5901, 0.6001], ["O", 0.8957, 0.6315, 0.8459], ["O", 0.1316, 0.6046, 0.8976], ["Mg", 0.114, 0.7664, 0.6035], ["Dy", 0.9628, 0.8258, 0.5236], ["Dy", 0.8966, 0.6975, 0.7189], ["O", 0.2213, 0.4127, 0.5533], ["O", 0.5652, 0.3093, 0.6912], ["O", 0.6708, 0.407, 0.9401], ["O", 0.874, 0.191, 0.7482], ["O", 0.9859, 0.431, 0.5049], ["O", 0.4094, 0.858, 0.6058], ["Dy", 0.008, 0.7345, 0.8816], ["O", 0.7477, 0.3419, 0.6043], ["O", 0.2263, 0.0776, 0.6383], ["Dy", 0.62, 0.2217, 0.6268], ["Dy", 0.6454, 0.6797, 0.5441], ["O", 0.81, 0.8676, 0.6901], ["Mg", 0.4041, 0.9154, 0.9197], ["O", 0.3733, 0.538, 0.9121], ["Dy", 0.2086, 0.2103, 0.9252], ["O", 0.4509, 0.0426, 0.7838], ["Dy", 0.339, 0.7629, 0.5525], ["O", 0.8522, 0.4107, 0.6815], ["O", 0.8053, 0.1863, 0.84], ["O", 0.9829, 0.4371, 0.593], ["Dy", 0.69, 0.095, 0.8837], ["Dy", 0.8169, 0.0858, 0.5333], ["O", 0.9058, 0.6462, 0.934], ["Dy", 0.2433, 0.3794, 0.7801], ["O", 0.2373, 0.5217, 0.8241], ["O", 0.3222, 0.3721, 0.6391], ["O", 0.5717, 0.5507, 0.66], ["O", 0.3356, 0.847, 0.9753], ["O", 0.3343, 0.8236, 0.7809], ["O", 0.9334, 0.2148, 0.5618], ["O", 0.6592, 0.8033, 0.6018], ["O", 0.4101, 0.9912, 0.8644], ["O", 0.9916, 0.1132, 0.6565], ["O", 0.3051, 0.7937, 0.8872], ["Dy", 0.151, 0.1785, 0.6889], ["Dy", 0.0255, 0.5001, 0.9455], ["O", 0.2801, 0.035, 0.9308], ["O", 0.162, 0.5709, 0.9793], ["Dy", 0.2818, 0.9963, 0.7582], ["O", 0.8443, 0.1523, 0.9237], ["O", 0.2195, 0.082, 0.815], ["O", 0.6403, 0.1801, 0.977], ["O", 0.5434, 0.8414, 0.5242], ["O", 0.1358, 0.2601, 0.7475], ["O", 0.598, 0.496, 0.8637], ["O", 0.8927, 0.9544, 0.5726], ["O", 0.6637, 0.109, 0.5699], ["O", 0.3812, 0.6528, 0.6889], ["O", 0.5641, 0.2339, 0.8708], ["Dy", 0.1641, 0.4647, 0.619], ["Dy", 0.07, 0.0266, 0.6007], ["Dy", 0.0955, 0.2857, 0.5313], ["O", 0.1017, 0.5827, 0.6661], ["Mg", 0.6529, 0.8823, 0.7197], ["Dy", 0.5481, 0.2148, 0.5211], ["O", 0.3443, 0.1061, 0.7098], ["O", 0.673, 0.9767, 0.8305], ["O", 0.1876, 0.1526, 0.5657], ["O", 0.855, 0.9322, 0.4774], ["Dy", 0.832, 0.3959, 0.546], ["O", 0.5247, 0.8018, 0.9333], ["Dy", 0.5072, 0.7189, 0.6394], ["O", 0.4316, 0.0667, 0.5296], ["O", 0.3981, 0.2786, 0.7819], ["O", 0.6657, 0.9788, 0.9338], ["Dy", 0.853, 0.0525, 0.7031]]}, "definitions": "The barrier for holes is the channel's valence edge less the insulator's, and that for electrons is the insulator's conduction edge less the channel's. By our own rule, the glass's valence edge passes over one filled level for every 20 anions, which in oxides usually puts it 0.2 to 0.7 eV under the highest, and with nitrogen can put it further. Its conduction edge passes over up to as many empty levels that are spread over fewer than ten atoms.", "run_times": ["r²SCAN and HSE06 on the channel's crystal in our DFT code (8 atoms): 28 s on 16 vCPUs (AMD EPYC).", "melt, quench and vibrations of the glass with PET-MAD, 6 runs (96 atoms): 2,315 to 2,962 s each on 4 vCPUs (AMD EPYC).", "r²SCAN relaxation of the glass in our DFT code, 6 runs (96 atoms): 80 to 726 s each on 16 vCPUs (AMD EPYC, Intel Xeon).", "levels of the glass in our DFT code, once with HSE06 and twice with dielectric-dependent PBE0, 6 runs (96 atoms): 178 to 301 s each on 16 vCPUs (AMD EPYC, Intel Xeon).", "melt and quench of the insulator on the channel with PET-MAD, 10 runs (244 atoms): 719 to 1,445 s each on 16 vCPUs (AMD EPYC, Intel Xeon).", "r²SCAN relaxation of the stack in our DFT code, 10 runs (244 atoms): 234 to 783 s each on 16 vCPUs (AMD EPYC, Intel Xeon)."]}